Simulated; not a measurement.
{"formula": "K2U2O7", "space_group": "Imma", "property": "electric field gradients and quadrupole couplings", "method": {"name": "r²SCAN", "program": "dft", "known_error": "In our tests on 74 crystals, 83 quadrupole couplings of various elements lay typically 10% from the measured ones, and within 25% four times in five, though small ones can be far off."}, "notes": ["The gradients are for atoms at rest. Vzz is the tensor's principal value of largest size. A coupling is the size of eQVzz/h, for the isotope's tabulated quadrupole moment Q (Stone, IAEA, INDC(NDS)-0833, 2021). A site's number counts its element's sites in the structure's order. The gradients are calculated with harder PAW data than usual, which can change the gradients at elements other than U by about a tenth.", "Spin–orbit coupling is left out, which can move the gradients at and beside U. In our tests it moved some heavy elements' by next to nothing, and Bi's in Bi₂Se₃ by over half.", "The remaining notes are on the crystal's structure and ground state.", "Where empty 5f levels set the gap, that in r²SCAN can be far narrower than a hybrid functional's, and we haven't tested it against measurement.", "With spin–orbit coupling a gap in r²SCAN is usually too narrow, so it needn't be nearer the real one than the gap without."], "values": {"sites": {"K1": {"Vzz_1e21_V_per_m2": 1.83, "asymmetry": 0.63, "isotope": "39K", "quadrupole_coupling_size_MHz": 2.67, "highest_NQR_line_MHz": 1.42}, "K2": {"Vzz_1e21_V_per_m2": 2.01, "asymmetry": 0.28, "isotope": "39K", "quadrupole_coupling_size_MHz": 2.94, "highest_NQR_line_MHz": 1.49}, "U1": {"Vzz_1e21_V_per_m2": 61.1, "asymmetry": 0.5, "Vzz_axis": "towards a neighbouring O"}, "U2": {"Vzz_1e21_V_per_m2": -7.83, "asymmetry": 0.62, "Vzz_axis": "at 56° to its shortest bond (to O)"}, "O1": {"Vzz_1e21_V_per_m2": 1.92, "asymmetry": 0.32, "isotope": "17O", "quadrupole_coupling_size_MHz": 1.19, "highest_NQR_line_MHz": 0.349}, "O2": {"Vzz_1e21_V_per_m2": 1.73, "asymmetry": 0.1, "isotope": "17O", "quadrupole_coupling_size_MHz": 1.07, "highest_NQR_line_MHz": 0.321}, "O3": {"Vzz_1e21_V_per_m2": -2.59, "asymmetry": 0.8, "isotope": "17O", "quadrupole_coupling_size_MHz": 1.6, "highest_NQR_line_MHz": 0.438}}}, "structure": {"cell": {"a": 8.126, "b": 11.169, "c": 8.22}, "sites": [["K", "4a", 0, 0, 0], ["K", "4c", 0.25, 0.25, 0.25], ["U", "4b", 0, 0, 0.5], ["U", "4d", 0.25, 0.25, 0.75], ["O", "4e", 0, 0.25, 0.8292], ["O", "8h", 0, 0.0808, 0.3012], ["O", "16j", 0.2013, 0.1214, 0.5783]], "relaxed_in": "r²SCAN", "starting_structure": "a guess, made by putting other elements into another crystal's structure, and relaxing or resizing it with learned potentials"}, "ground_state": {"method": "r²SCAN", "program": "dft", "energy_above_hull_meV_per_atom": 0, "magnetic_order": "none"}, "run_times": {"this_property": ["r²SCAN single point with electric field gradients (22 atoms, 5×5×5 k-mesh, 800 eV cutoff): 77 s on 16 vCPUs (Intel Xeon)."]}}